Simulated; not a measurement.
{"subject": "Diffusion of one Nb adatom at a close-packed step of Pt(100)", "series": ["Adatoms at a close-packed step of Pt(100), in which the adatom changes", "Nb adatoms at a close-packed step of metals' fcc (100) faces, in which the substrate's metal changes"], "substrate": "The cell has Pt₈₀ and one adatom, in 11.10 × 12.72 Å at 84°, and is 23.7 Å high. It was cut from the fcc crystal (a = 3.926 Å in r²SCAN+rVV10), with close-packed rows along x, and its lowest 40 atoms are held. The slab is the vicinal (9 1 1) face, whose straight steps have no kinks and lie only four or five rows apart. The clean slab was relaxed in each semilocal method, also from one random shake, which found nothing lower by over 0.02 eV. No other reconstruction was tried, whatever the real face does.", "method": {"r²SCAN+rVV10": "Plane-wave PAW in the DFT code, with a cutoff of 570 eV (the middle of a smooth one), 3 × 3 k-points centred on Γ, Gaussian smearing of 0.15 eV extrapolated to zero, and a dipole correction. Spin is collinear, with a free moment. Each site and saddle is converged to 0.03 eV/Å on DFT's own forces, and each saddle's DFT curvature along its path is negative or nearly zero, unless a doubt says otherwise. Forces had an SCF tolerance of 1e-6 eV an atom, which is looser than the default. Each energy had the default, and the program's search for lower electronic states.", "PBEsol": "Converged in the same way at its own lattice constant (-0.2%), with a cutoff of 420 eV. Its points began at r²SCAN+rVV10's, and it had no search of its own for other sites or paths.", "RPBE": "Converged in the same way at its own lattice constant (+1.7%), with a cutoff of 420 eV. Its points began at r²SCAN+rVV10's, and it had no search of its own for other sites or paths.", "search": "The learned potential PET-MAD-S v1.6.0, corrected to this case's 32 r²SCAN+rVV10 points, proposed the structures. From 26 unlike places it found 4 sites and traced 6 paths between sites, and 1 exchange with one surface atom, of which DFT followed the lowest if it came within about 0.6 eV of the hops. Every energy here is DFT's, but which sites a saddle joins, and the stability of each point in other directions, rest on that corrected potential.", "left_out": "The energies have no zero-point or thermal part, and no spin–orbit coupling. The cell is neutral, and the surface has no defects but those named."}, "known_errors": ["Against 5 measured barriers along steps, r²SCAN+rVV10's median error is 35% (0.27 eV), and against 10 measured Ehrlich–Schwoebel barriers it is 0.15 eV (120% of their mean size), with 0.68 eV the worst. PBEsol's are 39% and 136%, and RPBE's 30% and 98%. Always guessing the median measured value would err by 18% and 0.05 eV (44%), so both miss our marks. It was noticed afterwards that one measured descent probably counts from a trap at the step's brink. Counted so, r²SCAN+rVV10's median error falls to 0.10 eV (85%), which still misses. Real steps have kinks, at which descent can be easier. On flat faces, mostly of metals, r²SCAN+rVV10's barriers have a median error of 26% against 87 measurements, which misses our mark of 20%.", "Against 26 measured adsorption energies of metal atoms, nearly all on metals, r²SCAN+rVV10's median error is 26% (0.53 eV; always guessing the measured median gives 15%), and it binds too strongly in 21. That misses our mark of 10%.", "A harder search from other starts, begun on another potential, was made for 7 random cases of this sort (1 slower one had not ended, and may do worse). It changed none of 27 barriers by over 0.03 eV, and 1 more had a value in only one of the searches. Rearranged structures are only met by chance, and it met one over 0.1 eV below the usual search's lowest in none of those cases.", "In 4 random cases at steps, one more layer with a finer k-mesh and more vacuum changed barriers by a mean of 0.02 eV (4% of their mean size) and at most 0.05 eV, and adsorption energies by a mean of 0.01 eV (1% or less of their mean size) and at most 0.01 eV. It changed one case's Ehrlich–Schwoebel barriers by more, from +0.09 to -0.06 eV by a hop, and from -0.07 to -0.16 by exchange. Wider terraces weren't tried. "], "meanings": "An adsorption energy is from the clean slab and the free atom, and is negative where the atom binds. The terrace's hop runs along the step, between the first and second rows behind the edge's own. A barrier for descending counts from the lowest site at the brink, or from the terrace's if the brink has none. An Ehrlich–Schwoebel barrier is the descent's saddle less that of the terrace's hop. In an exchange the adatom takes the place of an atom of the edge, and pushes it out to the step's foot. Exchange on the terrace and along the foot isn't covered, though on some (100) faces it is the terrace's easier move.", "doubts": ["Some of these results are doubtful; see the notes after them."], "energies_eV": {"barrier for hopping on the terrace": {"r²SCAN+rVV10": 1.875, "PBEsol": 1.814, "RPBE": 1.725}, "barrier for hopping along the step's foot": {"r²SCAN+rVV10": 1.047, "PBEsol": 1.059, "RPBE": 0.962}, "barrier for descending by a hop": {"r²SCAN+rVV10": 2.07, "PBEsol": 2.129, "RPBE": 1.954}, "barrier for descending by exchange": {"r²SCAN+rVV10": 0.211, "PBEsol": 0.267, "RPBE": 0.137}, "adsorption energy at the step's foot": {"r²SCAN+rVV10": -8.601, "PBEsol": -9.282, "RPBE": -7.864}, "adsorption energy in the rearranged structure": {"r²SCAN+rVV10": -9.249}}, "agreement_between_methods": ["The barrier for hopping along the step's foot spans 0.097 eV among these 3 methods, or 9% of their mean size.", "The adsorption energy at the step's foot spans 1.418 eV among these 3 methods, or 17% of their mean size.", "Of descent by a hop and descent by exchange, descent by exchange is lower in r²SCAN+rVV10, PBEsol and RPBE.", "They agree on the sign of each energy that more than one of them gives."], "rates_per_second": {"about": "At 25, 100, 250 and 400 °C, for crossing one copy of that saddle from the site that its barrier counts from, by transition-state theory with no tunnelling or recrossing. Every method takes r²SCAN+rVV10's prefactors, which treat the adatom alone, on a held slab, as a quantum harmonic oscillator. The prefactors haven't been checked against measurements, and an error of 0.1 eV in a barrier changes a rate 49-fold at 25 °C and 5.6-fold at 400 °C.", "hopping on the terrace": {"prefactor": "3.4e12, 3.4e12, 3.4e12, 3.4e12 (from vibrations of 4.9, 5.0 and 6.7 THz at the site, and 6.5 and 7.4 THz across the saddle)", "r²SCAN+rVV10": "6.9e-20, 1.6e-13, 3.0e-6, 3.1e-2", "PBEsol": "7.4e-19, 1.1e-12, 1.1e-5, 9.0e-2", "RPBE": "2.4e-17, 1.7e-11, 8.2e-5, 4.2e-1", "fastest_over_slowest": "3.4e2, 1.1e2, 28, 13"}, "hopping along the step's foot": {"prefactor": "5.0e12, 4.9e12, 4.9e12, 4.9e12 (from vibrations of 4.8, 4.9 and 6.6 THz at the site, and 4.5 and 7.0 THz across the saddle)", "r²SCAN+rVV10": "1.0e-5, 3.6e-2, 4.0e2, 7.1e4", "PBEsol": "6.2e-6, 2.5e-2, 3.1e2, 5.7e4", "RPBE": "2.7e-4, 5.0e-1, 2.6e3, 3.1e5", "fastest_over_slowest": "44, 20, 8.6, 5.3"}, "descending by a hop": {"prefactor": "3.9e12, 3.9e12, 3.9e12, 3.9e12 (from vibrations of 4.6, 4.9 and 6.7 THz at the site, and 5.8 and 6.8 THz across the saddle)", "r²SCAN+rVV10": "4.0e-23, 4.3e-16, 4.5e-8, 1.2e-3", "PBEsol": "4.0e-24, 6.9e-17, 1.2e-8, 4.5e-4", "RPBE": "3.7e-21, 1.6e-14, 5.9e-7, 9.1e-3", "fastest_over_slowest": "9.1e2, 2.3e2, 49, 20"}, "descending by exchange": {"prefactor": "3.4e12, 3.4e12, 3.4e12, 3.4e12 (assumed to be that for hopping on the terrace, so these rates may be tenfold off or more)", "note": "The barrier is under 3 kT from 400 °C in RPBE. The motion is then no longer by separate hops, and the rate is only a scale.", "r²SCAN+rVV10": "9.2e8, 4.8e9, 3.2e10, 9.0e10", "PBEsol": "1.0e8, 8.4e8, 9.1e9, 3.4e10", "RPBE": "1.6e10, 4.8e10, 1.6e11, 3.2e11", "fastest_over_slowest": "1.6e2, 57, 18, 9.4"}}, "sites_and_saddles_in_r²SCAN+rVV10": {"terrace site": {"nearest_neighbours_A": "2 Pt at 2.45, 2 Pt at 2.46", "distance_beyond_the_edge's_row_A": -4.1, "height_over_the_edge's_row_A": 1.65, "most_displaced_atom_of_the_slab": "Pt, by 0.22 Å", "adatom's_Bader_charge_e": 1.48, "adatom's_Hirshfeld_moment_muB": -0.01, "cell's_moment_muB": 5.45, "change_in_the_work_function_eV": -0.87, "atoms_around_the_adatom_A": "Nb 0.00 0.00 0.00; Pt -1.46 -1.23 -1.53; Pt 1.46 -1.23 -1.53; Pt -1.43 1.63 -1.16; Pt 1.44 1.63 -1.16; Pt 0.00 0.48 -3.35"}, "saddle on the terrace": {"energy_over_the_terrace_site_eV": 1.875, "nearest_neighbours_A": "1 Pt at 2.28, 1 Pt at 2.29", "distance_beyond_the_edge's_row_A": -4.08, "height_over_the_edge's_row_A": 1.73, "most_displaced_atom_of_the_slab": "Pt, by 0.30 Å", "adatom's_Bader_charge_e": 1.36, "adatom's_Hirshfeld_moment_muB": -0.01, "cell's_moment_muB": 4.53, "change_in_the_work_function_eV": -0.87, "adatom's_rough_share_of_the_motion_along_the_path": 0.89}, "site at the brink": {"energy_over_the_terrace_site_eV": 0.354, "nearest_neighbours_A": "2 Pt at 2.44, 2 Pt at 2.48", "distance_beyond_the_edge's_row_A": -1.38, "height_over_the_edge's_row_A": 1.62, "most_displaced_atom_of_the_slab": "Pt, by 0.28 Å", "adatom's_Bader_charge_e": 1.43, "adatom's_Hirshfeld_moment_muB": 0.0, "change_in_the_work_function_eV": -0.92, "atoms_around_the_adatom_A": "Nb 0.00 0.00 0.00; Pt -1.47 -1.23 -1.52; Pt 1.47 -1.23 -1.52; Pt 1.42 1.57 -1.27; Pt -1.42 1.58 -1.27; Pt 0.00 0.58 -3.40"}, "saddle of the descent by a hop": {"energy_over_the_terrace_site_eV": 2.424, "nearest_neighbours_A": "2 Pt at 2.31", "distance_beyond_the_edge's_row_A": 0.55, "height_over_the_edge's_row_A": 1.73, "most_displaced_atom_of_the_slab": "Pt, by 0.27 Å", "adatom's_Bader_charge_e": 1.16, "adatom's_Hirshfeld_moment_muB": -1.06, "cell's_moment_muB": 0.55, "change_in_the_work_function_eV": -1.13, "adatom's_rough_share_of_the_motion_along_the_path": 0.85, "atoms_around_the_adatom_A": "Nb 0.00 0.00 0.00; Pt -1.61 -0.29 -1.64; Pt 1.61 -0.28 -1.64; Pt 0.00 1.55 -3.04; Pt -1.40 -2.97 -2.12; Pt 1.40 -2.97 -2.12; Pt 0.00 -1.21 -3.72"}, "saddle of the descent by exchange": {"energy_over_the_terrace_site_eV": 0.565, "nearest_neighbours_A": "1 Pt at 2.37, 1 Pt at 2.40, 1 Pt at 2.49, 1 Pt at 2.53, 1 Pt at 2.74", "distance_beyond_the_edge's_row_A": -1.23, "height_over_the_edge's_row_A": 1.12, "most_displaced_atom_of_the_slab": "Pt, by 0.68 Å", "adatom's_Bader_charge_e": 1.5, "adatom's_Hirshfeld_moment_muB": 0.0, "change_in_the_work_function_eV": -0.49, "adatom's_rough_share_of_the_motion_along_the_path": 0.3, "atoms_around_the_adatom_A": "Nb 0.00 0.00 0.00; Pt -1.32 1.89 -0.52; Pt -1.35 -1.69 -1.04; Pt 1.89 1.42 -0.79; Pt 1.77 -1.43 -1.10; Pt 0.26 0.33 -2.70; Pt -2.38 0.34 -2.79; Pt 0.33 3.14 -2.28; Pt 0.28 -2.39 -3.26"}, "site at the step's foot": {"nearest_neighbours_A": "2 Pt at 2.49, 2 Pt at 2.50, 1 Pt at 2.70", "distance_beyond_the_edge's_row_A": 2.86, "height_over_the_edge's_row_A": -0.11, "most_displaced_atom_of_the_slab": "Pt, by 0.25 Å", "adatom's_Bader_charge_e": 1.56, "adatom's_Hirshfeld_moment_muB": 0.0, "change_in_the_work_function_eV": -0.49, "atoms_around_the_adatom_A": "Nb 0.00 0.00 0.00; Pt -1.48 -1.00 -1.74; Pt 1.48 -0.99 -1.74; Pt -1.43 1.69 -1.16; Pt 1.43 1.69 -1.16; Pt 0.00 -2.69 -0.24; Pt 0.00 0.53 -3.52; Pt -2.81 -2.87 -0.30; Pt 2.81 -2.87 -0.30"}, "saddle along the step's foot": {"energy_over_the_terrace_site_eV": 0.62, "nearest_neighbours_A": "1 Pt at 2.38, 1 Pt at 2.50, 1 Pt at 2.52, 1 Pt at 2.57", "distance_beyond_the_edge's_row_A": 2.21, "height_over_the_edge's_row_A": 0.29, "most_displaced_atom_of_the_slab": "Pt, by 0.40 Å", "adatom's_Bader_charge_e": 1.53, "adatom's_Hirshfeld_moment_muB": 0.0, "change_in_the_work_function_eV": -0.48, "adatom's_rough_share_of_the_motion_along_the_path": 0.57, "atoms_around_the_adatom_A": "Nb 0.00 0.00 0.00; Pt -0.07 -0.36 -2.35; Pt 1.38 -2.03 -0.46; Pt -1.47 -1.99 -0.47; Pt -0.07 2.19 -1.34; Pt 2.73 -0.23 -1.92; Pt -2.88 -0.24 -1.96; Pt 2.67 2.41 -1.66; Pt -2.81 2.40 -1.67; Pt -0.07 -3.14 -2.61"}, "rearranged structure": {"energy_over_the_terrace_site_eV": -1.075, "nearest_neighbours_A": "1 Pt at 2.49, 1 Pt at 2.56, 1 Pt at 2.65, 2 Pt at 2.71, 1 Pt at 2.74, 1 Pt at 2.78, 1 Pt at 2.85, 1 Pt at 2.92", "distance_beyond_the_edge's_row_A": 4.27, "height_over_the_edge's_row_A": -1.71, "most_displaced_atom_of_the_slab": "Pt, by 2.49 Å, with its neighbours 1 Nb at 2.49, 2 Pt at 2.64, 1 Pt at 2.69 Å", "adatom's_Bader_charge_e": 1.76, "adatom's_Hirshfeld_moment_muB": 0.0, "change_in_the_work_function_eV": -0.24, "atoms_around_the_adatom_A": "Nb 0.00 0.00 0.00; Pt -1.32 1.08 1.81; Pt -0.01 -2.55 -0.21; Pt 2.65 0.04 0.01; Pt 1.33 1.57 -1.75; Pt -1.38 1.57 -1.72; Pt -1.38 -1.11 -2.09; Pt 1.36 -1.13 -2.15; Pt 0.06 2.82 0.39; Pt -2.92 0.00 0.01; Pt 2.75 -2.60 -0.28; Pt -2.80 -2.63 -0.30; Pt 2.79 2.73 0.33; Pt -0.01 0.54 -3.93; Pt -2.84 2.75 0.35"}}, "clean_surface": {"work_function_eV": {"r²SCAN+rVV10": 5.72, "PBEsol": 5.71, "RPBE": 5.43}}, "free_atom": {"moment_muB": {"r²SCAN+rVV10": 5.0, "PBEsol": 5.0, "RPBE": 5.0}, "has_fractional_occupations_in": ["PBEsol"]}, "notes_on_the_results": {"doubts": ["The search met a structure in which the atom has gone beneath the surface, or displaced or reacted with its atoms, and which is 0.65 eV lower in r²SCAN+rVV10. So any barriers are those of a metastable adatom, and the barrier to that structure, which wasn't calculated, may be lower.", "For the clean slab, the program warned in r²SCAN+rVV10 that it couldn't rule out a lower magnetic state.", "For the saddle on the terrace, site at the brink, saddle of the descent by exchange and rearranged structure, the program warned in r²SCAN+rVV10 that it couldn't confirm the electronic state as the lowest."]}, "run_times": ["r²SCAN+rVV10 relaxation of a bulk metal in the DFT code (1 atoms): 10 s on 8 vCPUs (AMD EPYC).", "r²SCAN+rVV10 relaxation of a clean slab (80 atoms): 2,589 s on 16 vCPUs (AMD EPYC).", "search for sites and paths on the learned potential PET-MAD-S v1.6.0 (81 atoms): 315 s on 8 vCPUs (Intel Xeon).", "r²SCAN+rVV10 single points that steer the search in the DFT code, 6 runs (81 atoms): 24 to 36 s each on one H100.", "search for sites and paths on the learned potential PET-MAD-S v1.6.0, corrected to the DFT points so far, 3 runs (81 atoms): 152 to 467 s each on 8 vCPUs (Intel Xeon).", "r²SCAN+rVV10 points that settle a minimum, and its search for lower states, in the DFT code, 4 runs (81 atoms): 76 to 117 s each on one H100.", "r²SCAN+rVV10 points that settle a saddle, and its search for lower states, in the DFT code, 4 runs (81 atoms): 111 to 145 s each on one H100.", "r²SCAN+rVV10 single point of a clean slab, with the search for lower states, in the DFT code (80 atoms): 2,770 s on 16 vCPUs (Intel Xeon 6975P-C).", "r²SCAN+rVV10 states of a free atom in the DFT code (1 atoms): 95 s on 8 vCPUs (AMD EPYC).", "r²SCAN+rVV10 single points for the adatom's vibrations in the DFT code, 6 runs (81 atoms): 29 to 73 s each on one H100.", "PBEsol relaxation of a bulk metal in the DFT code (1 atoms): 7 s on 8 vCPUs (AMD EPYC).", "PBEsol relaxation of a clean slab, 2 runs (80 atoms): 91 to 442 s each on 16 vCPUs (AMD EPYC, Intel Xeon).", "PBEsol single point of a clean slab, with the search for lower states, in the DFT code (80 atoms): 520 s on 16 vCPUs (Intel Xeon).", "PBEsol states of a free atom in the DFT code (1 atoms): 28 s on 8 vCPUs (AMD EPYC).", "PBEsol points that settle a minimum, and its search for lower states, in the DFT code, 3 runs (81 atoms): 35 to 43 s each on one H100.", "PBEsol points that settle a saddle, and its search for lower states, in the DFT code, 4 runs (81 atoms): 41 to 90 s each on one H100.", "RPBE relaxation of a bulk metal in the DFT code (1 atoms): 8 s on 8 vCPUs (AMD EPYC).", "RPBE relaxation of a clean slab, 2 runs (80 atoms): 91 to 524 s each on 16 vCPUs (Intel Xeon, Intel Xeon 6975P-C).", "RPBE single point of a clean slab, with the search for lower states, in the DFT code (80 atoms): 491 s on 16 vCPUs (Intel Xeon).", "RPBE states of a free atom in the DFT code (1 atoms): 17 s on 8 vCPUs (AMD EPYC).", "RPBE points that settle a minimum, and its search for lower states, in the DFT code, 3 runs (81 atoms): 39 to 52 s each on one H100.", "RPBE points that settle a saddle, and its search for lower states, in the DFT code, 4 runs (81 atoms): 47 to 108 s each on one H100."]}